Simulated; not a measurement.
{"formula": "Cu2Ga2Te3Se", "space_group": "C2", "property": "surface energy and band edges", "of": {"face": "(0 0 1)", "terminations": ["Cu, with Te at 0.76 Å beneath it as cut", "Te, with Ga at 0.77 Å beneath it as cut"]}, "method": {"name": "r²SCAN+rVV10 on a slab, with HSE06 for the band edges that are marked so", "program": "dft", "known_error": "In our tests on ten faces, ionisation energies were on average 0.4 eV off in HSE06 and 0.8 in r²SCAN, and up to 1.1 and 1.7 too low (MgO), and seven faces' affinities 0.3 and 0.4 eV off on average, and up to 0.9 and 1.2; the surface energy is untested."}, "notes": ["The cut breaks 5.2 Cu–Te (2.55 Å), 2.6 Cu–Se (2.41 Å) and 2.6 Ga–Te (2.64 Å) bonds per nm², for the two new faces together.", "The slab's two sides differ, so its energy and stress are their means, and any pair of numbers is in the order of the terminations.", "The slab is bare and stoichiometric. A learned potential (PET-OMat) chose its cut and starting positions, from which r²SCAN+rVV10 relaxed it, with its middle held. A reconstruction may have been missed.", "The remaining notes are on the crystal's structure and ground state.", "r²SCAN+rVV10 puts Cu's and Ag's filled d levels too high, so such a compound's gap is typically 0.6 to 1.1 eV too narrow, and can close.", "With spin–orbit coupling a gap in r²SCAN+rVV10 is usually too narrow, so it needn't be nearer the real one than the gap without."], "caution": "Some of these results are doubtful; see the notes after them.", "values": {"mean_surface_energy_J_per_m2": 0.58, "ionisation_energy_eV": [4.77, 4.9], "electron_affinity_eV": [4.08, 4.21], "ionisation_energy_hse06_eV": [5.17, 5.28], "electron_affinity_hse06_eV": [3.83, 3.94], "mean_tensile_surface_stress_averaged_over_directions_N_per_m": 0.3, "outer_atoms_move_out_from_slab_middle_A": [{"Cu": -1.14}, {"Te": 0.05}]}, "structure": {"cell": {"a": 13.085, "b": 5.904, "c": 5.892, "beta": 116.36}, "sites": [["Cu", "4c", 0.1189, 0, 0.8558], ["Ga", "4c", 0.1216, 0.4752, 0.3824], ["Te", "2a", 0, 0.7449, 0], ["Te", "4c", 0.2497, 0.736, 0.7633], ["Se", "2b", 0, 0.2322, 0.5]], "relaxed_in": "r²SCAN+rVV10", "starting_structure": "a calculated one from the Open Quantum Materials Database", "slab": {"atoms": 32, "thickness_A": 21.1, "surface_cell": {"a": 5.9, "b": 7.18, "gamma": 65.7}}}, "ground_state": {"method": "r²SCAN+rVV10", "program": "dft", "energy_above_hull_meV_per_atom": 12, "magnetic_order": "none"}, "notes_on_the_results": {"notes": ["Relaxing forms new Cu–Cu bonds of 2.64 Å.", "It moves Cu atoms by up to 1.4 Å, so the values are of a face that has rearranged, and may no longer end as it was cut.", "The values leave out spin–orbit coupling, which takes the crystal's gap from 0.69 to 0.56 eV, and can move both band edges."]}, "run_times": {"this_property": ["The learned potential PET-OMat, first guess at the structure, which DFT may not use (8 atoms): 8 s on 4 vCPUs (Intel Xeon).", "The learned potential PET-OMat, screening and relaxations of candidate slabs, 3 runs (at most 128 atoms): from 48 s (1 face) to 3.6 min (15 faces) on 16 vCPUs, summing to 5.3 min.", "r²SCAN+rVV10 single point, 13 runs: from 23 s (8 atoms, 144 k-points) to 11 min (32 atoms, 20 k-points, cell with vacuum) on 4 vCPUs, summing to 39 min.", "r²SCAN+rVV10 single point, 14 runs: from 19 s (24 atoms, 9 k-points, cell with vacuum) to 4.5 min (64 atoms, 40 k-points, cell with vacuum) on 16 vCPUs (AMD EPYC), summing to 14 min.", "r²SCAN+rVV10 relaxation in a fixed cell, 3 runs (24 atoms, 16 k-points, cell with vacuum, 5 steps): 86 s to 4.7 min each on 4 vCPUs, summing to 9.6 min.", "r²SCAN+rVV10 relaxation in a fixed cell, 6 runs (16 k-points, cell with vacuum): from 34 s (24 atoms, 5 steps) to 71 s (40 atoms, 6 steps) on 16 vCPUs (AMD EPYC), summing to 5.5 min.", "r²SCAN+rVV10 relaxation in a fixed cell (40 atoms, 16 k-points, cell with vacuum, 6 steps): 7 s on one H100 GPU.", "r²SCAN+rVV10 single point with band energies, 5 runs (cell with vacuum): from 85 s (32 atoms, 20 k-points, bands at 29 k-points) to 1.8 min (40 atoms, 16 k-points, bands at 20 k-points) on 16 vCPUs (AMD EPYC), summing to 8.1 min.", "r²SCAN+rVV10 single point with band energies, 2 runs (8 atoms, bands at 1 k-point): 15 s (75 k-points) and 17 s (5×5×5 k-mesh) on 4 vCPUs.", "HSE06 single point with band energies (8 atoms, 75 k-points, bands at 1 k-point): 27 s on 16 vCPUs (AMD EPYC).", "HSE06 single point, 5 runs (24 atoms, 9 k-points, cell with vacuum): 7.7 to 15 min each on 16 vCPUs (AMD EPYC), summing to 55 min.", "Together these used 27 vCPU-hours and 7 s of an H100.", "These runs were for 6 cuts of its faces together."]}}